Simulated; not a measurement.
{"formula": "ScAlN2", "space_group": "Pmc2_1", "property": "point defect", "of": {"defect": "N on Al's site"}, "method": {"name": "HSE06 supercell at one k-point, with the atoms held where r²SCAN left them after a search in PBEsol, and corrected for its size", "program": "VASP 6.6.1, with our DFT code for the band gap and the permittivities, and pydefect 0.10.1 for the correction", "known_error": "This sort of defect wasn't checked systematically, but donors' levels deeper than 0.1 eV were 0.3 eV from measured ones on average, and anion vacancies' 0.5 eV."}, "notes": ["Charges from +2 to −4 were calculated, in a supercell of 64 atoms whose images lie 9.9 Å apart. There, at one mean-value k-point, away from Γ, VASP relaxed 26 defect structures with PBEsol, and then, with r²SCAN, the best at each charge that the defect held. A relaxation stops, often at its first step in the second functional, once it is predicted to gain under 4 meV more in the first or 8 meV in the second, and that gain is counted. One that runs out of steps may have up to 50 meV left. The size correction (after Kumagai and Oba) uses a static permittivity of 9.8 to 15.4 by axis.", "Only the nearest neighbours are listed, so longer bonds may be left out.", "The remaining notes are on the crystal's structure and ground state.", "The gap in r²SCAN is typically 20 to 30% too narrow, by our tests."], "caution": "Some of these results are doubtful; see the notes after them.", "structure": {"cell": {"a": 3.323, "b": 5.904, "c": 4.952}, "sites": [["Sc", "2a", 0, 0.1755, 0], ["Al", "2b", 0.5, 0.3403, 0.4814], ["N", "2a", 0, 0.1831, 0.5643], ["N", "2b", 0.5, 0.3594, 0.1015]], "relaxed_in": "r²SCAN", "starting_structure": "an ordered model of a disordered alloy, made by putting other elements into a structure from the Materials Project or the Crystallography Open Database and relaxing it with the learned potential PET-OMat"}, "values": {"host_band_gap_eV": 4.22, "stable_charges": null, "transition_levels": [{"charges": "+2/0", "above_valence_band_eV": 1.47, "below_conduction_band_eV": 2.76}, {"charges": "0/-1", "above_valence_band_eV": 2.55, "below_conduction_band_eV": 1.67}, {"charges": "-1/-3", "above_valence_band_eV": null, "below_conduction_band_eV": null}, {"charges": "-3/-4", "above_valence_band_eV": 3.11, "below_conduction_band_eV": 1.12}]}, "ground_state": {"method": "r²SCAN", "program": "our DFT code", "energy_above_hull_meV_per_atom": 197, "magnetic_order": "none"}, "notes_on_the_results": {"notes": ["VASP then ran HSE06 on seven of the defect's structures and on the perfect cell, with the atoms held. Those are the states that were stable in r²SCAN or might become so, and the hybrid hasn't tested any other charge. The valence-band top is the perfect cell's highest level, moved by r²SCAN's step from its k-point to the true top, and the gap of 4.2 eV is HSE06's by our DFT code.", "The study in r²SCAN has these doubts. The closed shell at a charge of −2 came out unstable beside a stable open one, from whose structure it wasn't started. So a lower form or spin of it may have been missed, and its energy and levels aren't settled. The hybrid ran only on its structures, so a level beside a charge of −2 isn't settled here either.", "As the Fermi level rises through the gap, the defect's charge seems to go from +2 to 0, then −1, then −3, then −4. (+2/0) lies 1.47 eV above the valence-band top and 2.76 eV below the conduction-band bottom. It takes more than one electron at once, but there the charge +1 lies 0.00 eV higher, so near that a negative U isn't shown. (0/−1) lies 2.55 eV above the valence-band top and 1.67 eV below the conduction-band bottom. (−1/−3) isn't settled, and came out 2.64 eV above the valence-band top and 1.59 eV below the conduction-band bottom. It takes more than one electron at once (negative U), and there the charge −2 lies 0.49 eV higher. (−3/−4) lies 3.11 eV above the valence-band top and 1.12 eV below the conduction-band bottom.", "Counting from the valence-band top, the study from r²SCAN's energies, in the same gap, has (+2/0) at 1.41 eV; (0/−1) at 2.56 eV; (−1/−3) at 2.56 eV; (−3/−4) at 3.09 eV. Not all of that study's levels are settled.", "At a charge of +2, it has 3 N at 1.35 Å, where Al had 4 N at 1.87 to 1.95 Å, and lies 0.7 Å off the site. At a charge of 0, it has 2 N at 1.34 Å, where Al had 4 N at 1.87 to 1.95 Å, and lies 0.5 Å off the site. At a charge of −1, with one unpaired electron and 58% of the atoms' spin on one N, it has 2 N at 1.40 Å, where Al had 4 N at 1.87 to 1.95 Å, and lies 1.1 Å off the site. At a charge of −3, with one unpaired electron and 79% of the atoms' spin on two N, it has 1 N at 1.35 Å, where Al had 4 N at 1.87 to 1.95 Å, and lies 1.7 Å off the site. At a charge of −4, it has 1 N at 1.49 Å, where Al had 4 N at 1.87 to 1.95 Å, and lies 1.4 Å off the site, and one N atom has moved 1.6 Å away from the defect's site.", "At a charge of 0, HSE06 leaves a force of 1.3 eV/Å, net of any in the perfect cell, on an atom, so that state might gain up to some tenths of an eV by relaxing.", "HSE06 often makes so wide a gap too narrow, by a few tenths of an eV or, in the widest, by over 2 eV, so levels may lie further from one edge or both than is given, and one just inside the true gap may be missed.", "The remaining notes are on the crystal's structure and ground state.", "Another structure of this formula, one from the Materials Project in space group Pna2_1, lies 20 meV per atom below the crystal."]}, "run_times": {"this_property": ["Our DFT code, r²SCAN single point (8 atoms, 90 k-points): 6 s on 4 vCPUs (Intel Xeon).", "Our DFT code, HSE06 single point with band energies (8 atoms, 64 k-points, bands at 2 k-points): 16 s on 16 vCPUs (AMD EPYC).", "Our DFT code, r²SCAN single point with band energies (8 atoms, 250 k-points, bands at 4 k-points): 10 s on 4 vCPUs (Intel Xeon).", "Our DFT code, r²SCAN DFPT Γ-point phonons, permittivity and Born charges with their ground state (8 atoms, 90 k-points, further k-points of its own for the field's response): 10 s on 16 vCPUs (AMD EPYC).", "pydefect, finite-size charge corrections, 33 runs: 2 to 3 s each on 4 vCPUs, summing to 73 s.", "Its runs, timed or not, include those on the perfect crystal, and the semilocal search for the defect's structures."]}}